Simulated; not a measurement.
{"what": "One Xe atom of 6.8 eV hits bare Pt(111), at 45° from the normal, as an ion from a plasma would", "aimed_at": "point 23 of an evenly scattered sequence, travelling at 232° from the x axis", "series": "Other records change one of the energy, the projectile, the angle, the aim and the surface.", "method": "Born–Oppenheimer dynamics on r²SCAN forces from plane-wave PAW DFT in VASP, at a cutoff of 400 eV, with the PAW files Pt and Xe_GW, the Γ point, Gaussian smearing of 0.2 eV and no dipole correction. Our script moved the atoms by velocity Verlet, with a varying time step. The slab was relaxed in r²SCAN, to forces of 0.02 eV/Å, and starts at rest, with no thermal or zero-point motion. The Xe arrives as a neutral atom with 6.8 eV far from the surface, and stands for an ion that has been neutralised on its way in. The atoms at the slab's back are on weak springs, with friction and a mass of at least 16 daltons, so that they take up the shock as a deep solid would. Atoms over 5.5 Å to the side of the first contact have a weaker friction, which takes up what would have spread sideways, unless the projectile has touched them or they're off their sites. Spin-polarised states are tried as atoms come loose, but only for H and for those with two or more unpaired electrons when free, and not always for fast ones, which can be taken out from 1 Å beyond a bond's length. If a trial's state is lower, and the atom or group that gains the moment is loose, that gets the difference back as motion, having been pulled back by too high a state. Otherwise the difference is lost. Whatever comes clear of the slab is taken out of the cell, and its energy is corrected for the rest of its way by calculating it and the slab apart. The run ends 60 fs after the last atom had 1 eV or was on its way out, or at a limit of time or steps. It goes on for up to 510 fs after the hardest collision while a halogen, or a projectile heavier than He, is driven in and most of the energy is potential, since it may then rebound. If a bond has changed, an atom other than H is over 2 Å from its place, or the slab has gained or lost an atom, it's then relaxed with its back held, which is a sudden quench.", "surface": "The slab was cut from the bulk crystal, with 5 atomic layers. The lowest 2 are held at the bulk's places. For this impact it was repeated sideways, to 2.33 times the area. The cell is Pt₁₄₀, over 187 Å², and 9.0 Å thick. Here only 28 atoms count as its back, and the rest are free.", "known_errors": "This is one trajectory, and no yield or mean. The first collision changes smoothly with the aim and the energy, but what leaves and what damage stays can change wholly with a shift of a few tenths of an Å, as a real surface's vibrations would bring. The surface is undamaged, where one under a plasma is soon disordered. The electrons stay in their ground state, so an ion's neutralisation energy and any heating of the electrons are left out. The usual cells' sizes and frictions were tested with the learned potential NEP89 and a ZBL repulsion, on 780 impacts of Ar at 25 to 75 eV on 13 surfaces, against cells of about 800 to 1,500 atoms, which for the amorphous ones were wider but no deeper. The projectile's fate was the same in 97%, and the energy that it kept differed by a mean 0.4% of the impact's. Where either cell lost an atom off its top, both lost as many in about 70%. The counts of broken bonds differed by 28% of their mean. In r²SCAN this method passed our check against measured scattering and trapping of noble gases on Pt and W, which doesn't test damage or sputtering. For Xe of 4 to 14 eV on Pt(111), the 89 of 96 trajectories that left at the measured angles lost a mean 47% of their energy, against 53% measured at 800 K (Rettner, Barker and Bethune, Phys. Rev. Lett. 67, 2183 (1991), read off a later replot). Their mean error was 11% of the loss, and 34% of its larger changes, of which 94% had the right sign. That met the mark that we had set beforehand. Of He atoms of 8, 15 and 25 eV on W(100), in a narrower cell of 64 atoms with the c(2×2) reconstruction, 0 of 32, 4 of 32, 9 of 32 weren't reflected, which a thin slab and a short run overstate, against 1%, 6%, 20% measured (van Gorkum and Kornelsen, Radiat. Eff. 52, 25 (1980)). That met the mark that we had set beforehand.", "depths": "Depths count down from the host's top, which is the highest atom of its own elements in the slab at rest, outside any loose molecule, and are negative above that. Bonds are judged by distance.", "first_atoms_near_the_line_of_flight_in_r²SCAN": [{"atom": "Pt", "depth_Å": 0.0, "off_the_line_by_Å": 1.63, "bonded_to": "9 Pt", "its_shortest_bond_Å": 2.77, "Bader_charge_e": -0.05}, {"atom": "Pt", "depth_Å": 0.0, "off_the_line_by_Å": 1.95, "bonded_to": "9 Pt", "its_shortest_bond_Å": 2.77, "Bader_charge_e": -0.05}, {"atom": "Pt", "depth_Å": 0.0, "off_the_line_by_Å": 0.68, "bonded_to": "9 Pt", "its_shortest_bond_Å": 2.77, "Bader_charge_e": -0.05}, {"atom": "Pt", "depth_Å": 2.33, "off_the_line_by_Å": 1.87, "bonded_to": "12 Pt", "its_shortest_bond_Å": 2.77, "Bader_charge_e": 0.04}], "outcome_in_r²SCAN": "The Xe is reflected, and keeps 3.76 eV (55.3% of its energy). Nothing else leaves within 424 fs. No bond is left broken or new.", "the_trajectory_in_r²SCAN": {"fs": 424, "steps": 85, "the_projectile's_greatest_depth_Å": -1.75, "its_closest_approaches_Å": {"Pt": 2.3}, "what_came_clear": [{"what": "Xe", "through": "the top", "clear_after_fs": 364, "kinetic_energy_far_away_eV": 3.76, "degrees_from_the_normal": 53, "turned_by_degrees": 82, "cost_of_the_rest_of_its_way_when_taken_out_eV": 0.04}], "greatest_kinetic_energy_of_one_of_the_slab's_atoms_eV": {"Pt": {"in_the_trajectory": 0.77, "from_a_head-on_collision_of_two_free_atoms": 6.54}}, "where_the_energy_is_at_the_end_eV": {"the_motion_of_all_that_left": 3.76, "the_motion_of_all_that_stayed": 1.09, "potential_energy": 1.02, "taken_up_by_friction": 0.94, "lost_by_the_total's_error": -0.01}, "some_steps": {"columns": ["fs", "the projectile's depth, Å", "its kinetic energy, eV", "its nearest atom, Å", "the slab's kinetic energy, eV", "the potential energy, eV"], "rows": [[1.3, -4.42, 6.85, "Pt 4.44", 0.0, -0.06], [24.0, -3.9, 6.9, "Pt 3.91", 0.0, -0.1], [44.4, -3.44, 6.93, "Pt 3.49", 0.0, -0.12], [64.8, -2.98, 6.85, "Pt 3.15", 0.0, -0.04], [85.5, -2.52, 6.44, "Pt 2.92", 0.01, 0.36], [107.2, -2.09, 5.41, "Pt 2.56", 0.07, 1.33], [132.3, -1.78, 3.49, "Pt 2.30", 0.64, 2.69], [189.7, -2.07, 3.65, "Pt 2.52", 1.18, 1.97], [244.4, -2.84, 3.93, "Pt 3.12", 0.85, 1.88], [298.7, -3.64, 3.87, "Pt 3.98", 0.95, 1.66], [353.4, -4.44, 3.81, "Pt 4.63", 1.47, 1.01], [394.4, null, null, null, 1.55, 0.72]]}}, "the_hardest_collision": {"about": "The step with the greatest force on the projectile, before anything had left. Its potential energy counts from the slab at rest and the projectile far away, and is a single point in each method on r²SCAN's structures. ", "fs": 132.3, "depth_Å": -1.78, "nearest_atom": "Pt", "distance_Å": 2.3, "r²SCAN_force_eV_per_Å": 7.9, "the_projectile's_kinetic_energy_eV": 3.49, "potential_energy_eV": {"r²SCAN": 2.69, "r²SCAN+rVV10": 2.35, "PBEsol": 2.06, "RPBE": 3.55}, "the_methods'_spread": "1.49 eV, which is 22% of the impact's energy"}, "starting_structure": {"about": "36 atoms at and beneath the first contact, relaxed in r²SCAN. All places are in Cartesian Å, with x and y from the aim, and z from the host's top. The line of flight crosses x = y = 0 at z = 2.00.", "cell": [[14.422, 2.776, 0.0], [-9.615, 11.102, 0.0], [0.0, 0.0, 23.0]], "atoms": ["Pt 1.04 -1.05 0.00", "Pt -1.36 0.34 0.00", "Pt -1.36 3.12 0.00", "Pt 3.45 3.12 0.00", "Pt 3.45 -2.43 0.00", "Pt -3.77 1.73 0.00", "Pt 1.04 -3.82 0.00", "Pt 5.85 1.73 0.00", "Pt 3.45 5.89 0.00", "Pt -3.77 4.51 0.00", "Pt 1.04 1.73 0.00", "Pt 3.45 0.34 0.00", "Pt 1.04 4.51 0.00", "Pt -1.36 -2.43 0.00", "Pt -3.76 -1.05 0.00", "Pt -1.36 5.89 0.00", "Pt 5.85 -1.04 0.00", "Pt 0.24 0.35 -2.33", "Pt 2.65 1.73 -2.33", "Pt 0.24 3.12 -2.33", "Pt 2.65 -1.04 -2.33", "Pt -2.16 1.73 -2.33", "Pt 0.24 -2.43 -2.33", "Pt -2.16 -1.04 -2.33", "Pt 2.65 4.51 -2.33", "Pt 5.05 0.35 -2.33", "Pt -2.16 4.51 -2.33", "Pt 5.05 3.12 -2.33", "Pt 0.24 5.90 -2.33", "Pt 2.65 -3.82 -2.33", "Pt -4.56 0.34 -2.33", "Pt 1.85 0.35 -4.62", "Pt -0.56 1.74 -4.62", "Pt -0.56 -1.04 -4.62", "Pt 1.84 3.12 -4.62", "Pt 1.85 -2.43 -4.62"]}, "run_times": ["r²SCAN relaxation in VASP (140 atoms): 4,048 s on 32 vCPUs (AMD EPYC).", "single points of a free atom or molecule in VASP, in several spin states (r²SCAN) (1 atoms): 139 s on 16 vCPUs (AMD EPYC).", "a leg of a r²SCAN trajectory in VASP, 2 runs (141 atoms): 3,615 to 12,396 s each on 32 vCPUs (AMD EPYC, Intel Xeon).", "single points in VASP (r²SCAN, r²SCAN+rVV10, PBEsol, RPBE), 2 runs (140 to 141 atoms): 1,139 to 1,561 s each on 32 vCPUs (AMD EPYC, Intel Xeon).", "single points of a free atom or molecule in VASP, in several spin states (r²SCAN, r²SCAN+rVV10, PBEsol, RPBE) (1 atoms): 111 s on 16 vCPUs (AMD EPYC).", "r²SCAN single point in VASP, with Bader's charges by critic2 (140 atoms): 1,088 s on 32 vCPUs (Intel Xeon)."]}